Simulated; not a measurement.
{"formula": "CaMg12", "space_group": "I4/mmm", "property": "optical response and colour of a metal", "method": {"name": "r²SCAN", "program": "dft", "known_error": "In our tests on 21 metals, its reflectance near 633 nm missed the measured one by 4 percentage points in the median, but by 19 to 28 in copper, TiN and AuAl₂, and in an earlier test by 38 in VN."}, "notes": ["The spectrum is that of independent particles, without local fields or spin–orbit coupling. The free electrons' damping isn't calculated, but taken as 0.1 eV. The transitions between bands are smeared by 0.1 eV, and their lifetimes, which would smooth peaks and dips, are left out.", "A reflectance is a flat surface's at normal incidence, and the colour is that of its mirror reflection in daylight. They and ε are means over polarisations. The film is free-standing and has that mean ε, and the sunlight is AM1.5G. The sphere is far smaller than the wavelength, and a value for a range is a mean over photon energy.", "The lowest plasmon is taken as the first energy at which ε₁ rises through zero with an ε₂ under 2, or under 5 if that zero is sharp. The strongest peak of energy loss can lie far higher. Over 8 eV ε₁ often grazes zero, so the plasmon can be many eV wide, and another zero could have counted. Its energy hasn't been tested against measurement."], "values": {"unscreened_plasma_energy_of_free_electrons_eV": 4.86, "least_unscreened_plasma_energy_over_polarisations_eV": 4.55, "polarisation_of_plasmon_and_onset": "along c", "lowest_plasmon_eV": 10.53, "interband_onset_eV": null, "reflectance_percent": {"450 nm": 86, "550 nm": 85, "633 nm": 86, "650 nm": 86}, "permittivity_at_633_nm": {"ε1": -27, "ε2": 13}, "interband_ε2": {"0.5 eV": 162, "0.75 eV": 65, "1 eV": 57, "1.25 eV": 48, "1.5 eV": 29, "2 eV": 12, "3 eV": 3.2, "5 eV": 0.88}, "plasmonic_quality_−ε1/ε2_at_633_nm": 2.1, "colour_CIELAB": {"L*": 94, "a*": 0, "b*": -1, "C*": 1}, "sunlight_absorbed_by_an_opaque_piece_percent": 15, "daylight_through_a_10_nm_film_percent": 25, "width_of_hyperbolic_range_eV": 0.0, "absorption_of_a_small_sphere_in_water_um2_per_um3": {"400 to 700 nm": 7.7, "700 to 1350 nm": 1.9}, "mean_interband_ε2_from_800_to_2500_nm": 62}, "structure": {"cell": {"a": 10.355, "c": 5.9}, "sites": [["Ca", "2a", 0, 0, 0], ["Mg", "8f", 0.25, 0.25, 0.25], ["Mg", "8i", 0.3531, 0, 0], ["Mg", "8j", 0.2853, 0.5, 0]], "relaxed_in": "r²SCAN", "starting_structure": "a calculated one, made by putting other elements into a structure from the Materials Project or the Crystallography Open Database and relaxing it with the learned potential PET-OMat"}, "ground_state": {"method": "r²SCAN", "program": "dft", "energy_above_hull_meV_per_atom": 14, "magnetic_order": "none"}, "notes_on_the_results": {"notes": ["The free electrons' plasma energy is 4.86 eV (4.6 across c and 5.4 along c). The plasmon is given for light polarised along c, where the crystal conducts best. With the transitions between bands, the lowest plasmon lies at 10.53 eV, where that polarisation's ε₁ rises through zero and ε₂, with the free electrons' part, is 0.06.", "For light polarised along c, the ε₂ of the transitions between bands is already over 1 at 0.3 eV, the lowest energy that is looked at, so no onset is given. But it falls under 1 higher up. Counting only energies below 5 eV, it stays there longest from 4.73 eV, and that stretch lasts up to 20 eV, as far as is looked. A clear window, in which it stays under 1 just above the plasmon, is looked for only where the plasmon lies under 5 eV.", "The absorption of a small sphere of it in water has no strong, clear peak between 0.5 and 5 eV, but rises to 589 μm² per μm³ by 5 eV. The sphere's plasmon needs ε₁ near −3.5 and a small ε₂."]}, "run_times": {"this_property": ["r²SCAN single point with independent-particle optics (13 atoms, 180 k-points, 90-point k-mesh for the optics, 161 bands, k·p interpolation between the k-points): 76 s on 4 vCPUs (AMD EPYC)."]}}